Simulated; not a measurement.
{"formula": "Rb2AgBrCl6", "space_group": "I4/mmm", "property": "orbital make-up of the electronic states", "method": {"name": "r²SCAN+rVV10, with Löwdin's projections of the states", "program": "our DFT code", "known_error": "In our tests on 61 crystals, our DFT code and VASP agreed within 0.05 eV on a centre and 1 point on a share nine times in ten, but another choice of orbitals often changes a share by 10 to 60% of itself, and typically moves a centre by 0.1 eV, or by 0.3 for an early metal's d and 0.7 for a metal's p."}, "notes": ["Our DFT code projects the states on free atoms' orbitals, made orthogonal by Löwdin's method, and our own script averages over energy, so counts and shares are approximate.", "A shell's centre is the mean energy of the middle 80% of its filled states, over all its element's atoms, and its marks are the means around their 10% and 90% points. Its count includes its share of the bonds, so a formally empty shell has one too.", "Energies are from the valence-band top, and states are counted down to −12 eV, or −17 for Rb 4p, Br 4p and Cl 3p. A shell may have gaps between its marks, so its centre is a mean and needn't be a level. Weight in a distant band can pull a mark far out, and the centre too.", "The shares of the highest filled and the lowest empty state are means over any states that are degenerate with them. Those within 0.3 eV can differ, since a flatter band nearby can outweigh that state.", "The rest of the states lies in shells that aren't named, such as most elements' outer s, or in no orbital, as between the atoms. Most metals' empty p shells aren't projected on, so their neighbours' counts and shares take in part of that weight.", "These states are calculated without spin–orbit coupling, which would split Br 4p and Rb 4p.", "The remaining notes are on the crystal's structure and ground state.", "r²SCAN+rVV10 puts Cu's and Ag's filled d levels too high, so such a compound's gap is typically 1 to 2 eV too narrow, and can close."], "structure": {"cell": {"a": 7.175, "c": 11.239}, "sites": [["Rb", "4d", 0, 0.5, 0.25], ["Ag", "2a", 0, 0, 0], ["Br", "2b", 0, 0, 0.5], ["Cl", "4e", 0, 0, 0.2137], ["Cl", "8h", 0.2572, 0.2572, 0]], "relaxed_in": "r²SCAN+rVV10", "starting_structure": "a calculated one from the Alexandria database"}, "values": {"filled_shells": {"Rb 4p": {"electrons_per_atom": 6.0, "centre_eV": -10.34, "lower_mark_eV": -10.4, "upper_mark_eV": -10.3}, "Ag 4d": {"electrons_per_atom": 9.5, "centre_eV": -3.78, "lower_mark_eV": -5.0, "upper_mark_eV": -1.7}, "Br 4p": {"electrons_per_atom": 4.5, "centre_eV": null, "lower_mark_eV": null, "upper_mark_eV": -1.4}, "Cl 3p": {"electrons_per_atom": 5.5, "centre_eV": -2.82, "lower_mark_eV": -5.2, "upper_mark_eV": -1.6}}, "shares_within_0.3_eV_of_the_valence_band_top_percent": {"Cl 3p": 58, "Ag 4d": 26, "Br 4p": 11, "the rest": 6}, "shares_within_0.3_eV_of_the_conduction_band_bottom_percent": {"Cl 3p": 50, "Br 4p": 41, "Ag 4d": 3, "the rest": 6}, "shares_of_the_highest_filled_state_percent": {"Cl 3p": 61, "Ag 4d": 29, "Br 4p": 6, "the rest": 4}, "shares_of_the_lowest_empty_state_percent": {"Cl 3p": 48, "Br 4p": 45, "the rest": 7}}, "ground_state": {"method": "r²SCAN+rVV10", "program": "our DFT code", "energy_above_hull_meV_per_atom": 74, "magnetic_order": "none"}, "notes_on_the_results": {"notes": ["Part of Br 4p lies far down, among the s bands, which pull its lower mark down to −8.6 eV, and can pull its centre too, which comes out at −4.73 eV, so neither is given as a value.", "The highest energy at which Rb 4p holds most of the states is −10.29 eV, and the next band begins 3.35 eV above that."]}, "run_times": {"this_property": ["Our DFT code, r²SCAN+rVV10 single point with density of states (10 atoms, 5×5×5 k-mesh, 10×10×10 k-mesh for the density of states): 20 s on 16 vCPUs (Intel Xeon)."]}}